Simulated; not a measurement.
{"formula": "CsFeScS3", "space_group": "Cmcm", "property": "electric field gradients and quadrupole couplings", "method": {"name": "r²SCAN", "program": "dft", "known_error": "In our tests on 74 crystals, none a known magnet or with a U, 83 quadrupole couplings lay typically 10% from the measured ones, but small ones can be far off, and in four salts with nearly degenerate d orbitals Fe's Mössbauer splittings were mostly 1.6 to 3 times too large."}, "notes": ["The gradients are for atoms at rest. Vzz is the tensor's principal value of largest size. A coupling is the size of eQVzz/h, for the isotope's tabulated quadrupole moment Q (Stone, IAEA, INDC(NDS)-0833, 2021). A site's number counts its element's sites in the structure's order.", "The gradients are those of the magnetic state, whose order, uneven filling of the orbitals or slight distortion can give a site a gradient or an asymmetry that the structure's symmetry forbids. Where it makes a site's atoms differ, the largest is given. An NQR line leaves out the hyperfine field of that order, which would split it.", "The remaining notes are on the crystal's structure and ground state.", "r²SCAN's large moments can open a gap in a chalcogenide or pnictide of Fe, Co or Ni that is really a metal, as FeSe is, though a real gap may also be over twice as wide.", "r²SCAN can choose the wrong magnetic order, or give one to a crystal that really has none.", "r²SCAN puts the magnetic metals Cr, Fe and Co too low in energy beside many of their compounds, so this crystal's energy above the hull may be too high."], "values": {"sites": {"Cs": {"Vzz_1e21_V_per_m2": 8.58, "asymmetry": 0.71, "isotope": "133Cs", "quadrupole_coupling_size_MHz": 0.711, "highest_NQR_line_MHz": 0.144}, "Fe": {"Vzz_1e21_V_per_m2": 14.4, "asymmetry": 0.33}, "Sc": {"Vzz_1e21_V_per_m2": 1.39, "asymmetry": 0.64, "Vzz_axis": "towards a neighbouring S", "isotope": "45Sc", "quadrupole_coupling_size_MHz": 7.38, "highest_NQR_line_MHz": 1.51}, "S1": {"Vzz_1e21_V_per_m2": 3.17, "asymmetry": 0.05, "isotope": "33S", "quadrupole_coupling_size_MHz": 5.31, "highest_NQR_line_MHz": 2.66}, "S2": {"Vzz_1e21_V_per_m2": 2.54, "asymmetry": 0.23, "isotope": "33S", "quadrupole_coupling_size_MHz": 4.26, "highest_NQR_line_MHz": 2.15}}}, "structure": {"cell": {"a": 3.85, "b": 15.614, "c": 9.977}, "sites": [["Cs", "4c", 0, 0.2576, 0.25], ["Fe", "4c", 0, 0.5291, 0.25], ["Sc", "4a", 0, 0, 0], ["S", "4c", 0, 0.9459, 0.25], ["S", "8f", 0, 0.3924, 0.5566]], "relaxed_in": "r²SCAN", "starting_structure": "a calculated one from the Open Quantum Materials Database"}, "ground_state": {"method": "r²SCAN", "program": "dft", "energy_above_hull_meV_per_atom": 22, "magnetic_order": "antiferromagnetic"}, "run_times": {"this_property": ["r²SCAN single point with electric field gradients, 2 runs (24 atoms, spin-polarised): 74 s (150 k-points) and 1.9 min (320 k-points) on 16 vCPUs (Intel Xeon)."]}}